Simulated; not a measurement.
{"formula": "Ca2P2S6", "space_group": "P2_1/c", "property": "point defect", "of": {"defect": "Se on S's site", "site": ["S", "4e", 0.2748, 0.6933, 0.9531]}, "method": {"name": "HSE06 supercell at one k-point, with the atoms held where r²SCAN left them after a search in PBEsol, and corrected for its size", "program": "VASP 6.6.1, with our DFT code for the band gap and the permittivities, and pydefect 0.10.1 for the correction", "known_error": "This sort of defect wasn't checked systematically, but donors' levels deeper than 0.1 eV were 0.3 eV from measured ones on average, and anion vacancies' 0.5 eV; it binds localised holes less deeply than our study in r²SCAN, by up to 2 eV in the widest gaps."}, "notes": ["VASP then ran HSE06 on six of the defect's structures and on the perfect cell, with the atoms held. Those are the states that were stable in r²SCAN or might become so, and the hybrid hasn't tested any other charge. The valence-band top is the perfect cell's highest level, moved by r²SCAN's step from its k-point to the true top, and the gap of 4.2 eV is HSE06's by our DFT code.", "An electron that might trap itself beside it wasn't sought.", "The remaining notes are on the crystal's structure and ground state.", "The gap in r²SCAN is typically 20 to 30% too narrow, by our tests."], "caution": "Some of these results are doubtful; see the notes after them.", "structure": {"cell": {"a": 6.575, "b": 7.316, "c": 11.135, "beta": 124.07}, "sites": [["Ca", "4e", 0.2134, 0.1193, 0.2525], ["P", "4e", 0.1351, 0.6087, 0.0659], ["S", "4e", 0.0797, 0.1937, 0.9324], ["S", "4e", 0.2748, 0.6933, 0.9531], ["S", "4e", 0.3832, 0.0067, 0.7592]], "relaxed_in": "r²SCAN", "starting_structure": "a calculated one from the Materials Project"}, "values": {"stable_charges": null, "transition_levels": null}, "ground_state": {"method": "r²SCAN", "program": "our DFT code", "energy_above_hull_meV_per_atom": 0, "magnetic_order": "none"}, "notes_on_the_results": {"notes": ["Charges from +2 to −2 were calculated, in a supercell of 60 atoms whose images lie 9.8 Å apart. There, at one mean-value k-point, away from Γ, VASP relaxed 16 defect structures with PBEsol, and then, with r²SCAN, the best at each charge that the defect held. A relaxation stops, often at its first step in the second functional, once it is predicted to gain under 4 meV more in the first or 8 meV in the second, and that gain is counted. One that runs out of steps may have up to 50 meV left. The size correction (after Kumagai and Oba) uses a static permittivity of 8.8 to 11.6 by axis. Of three sites it is on the one that is lowest at a charge of 0, by 0.04 and 0.06 eV in PBEsol. Its other charges were started only there, and on another site its levels may differ.", "Its levels in HSE06 aren't settled, since the study in r²SCAN, with self-interaction taken out, traps a hole on it, and the hybrid binds it less than that study does, and by under 0.6 eV if at all, on a structure from that study.", "Counting from the valence-band top, the study from r²SCAN's energies, in the same gap, has (+2/+1) unsettled at 0.16 eV; (+1/0) at 0.40 eV; (0/−2) at 3.71 eV. That study's energy at a charge of +1 isn't plain r²SCAN's, whose self-interaction tends to spread a carrier. The trapped hole's energy is taken from its orbital, as calculated in the same structure without that carrier. Not all of that study's levels are settled.", "These further numbers aren't settled. By HSE06's own states, at +2, +1, 0, −1 and −2, the metastable (+1/0) lies 0.11 eV above the valence-band top, (+2/0) lies 0.33 eV above the valence-band top and (0/−2) lies 0.46 eV below the conduction-band bottom."]}, "run_times": {"this_property": ["Our DFT code, r²SCAN single point (20 atoms, 24 k-points): 10 s on 4 vCPUs (AMD EPYC).", "Our DFT code, HSE06 single point with band energies (20 atoms, 12 k-points, bands at 3 k-points): 85 s on 16 vCPUs (AMD EPYC).", "Our DFT code, r²SCAN single point with band energies (20 atoms, 54 k-points, bands at 4 k-points): 8 s on 16 vCPUs (AMD EPYC).", "Our DFT code, r²SCAN DFPT Γ-point phonons, permittivity and Born charges with their ground state (20 atoms, 24 k-points, further k-points of its own for the field's response): 45 s on 16 vCPUs (AMD EPYC).", "pydefect, finite-size charge corrections, 37 runs: 2 to 5 s each on 4 vCPUs, summing to 97 s.", "Its runs, timed or not, include those on the perfect crystal, and the semilocal search for the defect's structures."]}}